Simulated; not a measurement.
{"film": "amorphous In–Si oxide (In:Si = 14:1)", "defect": "one added H", "series": "Added H atoms in amorphous In–Si oxide (In:Si = 14:1), from site to site", "method": "Plane-wave PAW DFT in our DFT code, at the one k-point (¼, ¼, ¼) and at the film's own fixed lattice. r²SCAN found the structures, with the middle of a smooth cutoff at 330 eV in the searches and then at 540 eV. HSE06, DD-PBE0 and HISS are single points at those structures, at 510 eV. DD-PBE0 has 1/ε∞ = 0.252 of exact exchange, by the film's calculated ε∞, and HISS is a double range-separated hybrid. An even number of electrons was relaxed without spin, and then tested for a lower magnetic state in r²SCAN, but in the hybrids only at saddles with a narrow gap. \"HSE06, relaxed\" is no single point, but has each structure converged again in HSE06. At each charge DFT relaxed starting structures about the site, and for a full shell that stayed there a learned potential proposed more. The lowest form at the site was taken, which needn't be the lowest in the cell. Where hops were searched, it then settled, step by step, into any lower minimum that it reaches with its electrons kept, either over less than 0.2 eV or, if that minimum is no hop away, by a way no higher than its lowest hop. Values are for the settled form unless they say otherwise. H was searched throughout one sphere, of radius 3.5 Å about an O, so its forms lie at different places. At +1 it's a hydroxyl. At −1 it was searched as H⁻ on metal, and separately as a hydroxyl beside two electrons that metals trap within 4.2 Å of the H, and a level takes the lower of those in each method unless it says otherwise. That second search mostly began by drawing two metals together as the O between them made way, or by making room for a lone pair on any Sn, Sb or Ge. It had no learned potential, hops or settling, so how fast its form arises is unknown, and charge 0 wasn't started from it. A formation energy has the Fermi level at the conduction edge, counts O from ½O₂ and H from ½H₂ at rest, and has Kumagai and Oba's correction for a charge's images. A level (q/q′) is the Fermi level at which those charges tie. Levels are counted from the same method's conduction edge in the perfect cell, with its atoms at rest, so a negative one is in the gap and a positive one in the band. That edge is at Γ, from a 2×2×2 mesh. Electrons that spread over more than a quarter of the atoms are the band's, and give no value. Atoms' shares and charges, lengths and harmonic wavenumbers are r²SCAN's. A free energy adds the ideal gas and three modes for each atom that comes or goes, and no other change in the film's vibrations or edges. To see whether the glass itself had relaxed, each full shell's form was undone, with any missing O put back in the best of up to 25 holes. A form one hop away wasn't, and may include such a gain. It's the end of one of the lowest few hops, and others may end lower. A metal counts as bonded to O and to H within 2.65 and 2.45 Å for In and 2.15 and 1.95 Å for Si. A bond to O is broken or made if it passes that by 0.15 Å on both sides. Coordinates are in Å from the O, the vacant site, the H or the middle of two H.", "film's_making": "The film is modelled by 6 cubic and periodic cells of 152 atoms, with no surface and no hydrogen of their own. They're fully oxidised (In at +3, Si at +4), so no cation dopes them, and they have no carriers. A learned potential cooled each from a melt, at 30 K/ps from 1,900 to 700 K, at no pressure. Its cations began mixed at random, and cells so small can't show whether they would separate. 1 more of this film's cells was dropped for beginning to crystallise. r²SCAN relaxed the cells to zero pressure, though a cube keeps a shear stress, mostly of 1 to 2 GPa, and aged them: it put a vacancy (neutral, and +2) or a proton at each O, or a hydride beside each metal atom, relaxed, undid that and relaxed again, and kept forms that were over 0.04 eV lower with no O–O or metal–metal bond. A wider search can still find lower ones. A sputtered or ALD film isn't made so, and its structure may differ.", "known_errors": "A random sample of defects was repeated, across some tens of amorphous oxides of In or Sn with various other cations. At the same structures, 34 r²SCAN levels differed in VASP by 0.03 eV, and 70 formation energies by 0.05 (root mean squares; 2 and 4% of the gap). From each method's conduction edge, 136 levels lay on average 0.53 eV higher in r²SCAN than in the RPA with G₀W₀'s edge, and 0.38 higher in HSE06 (20 and 14% of G₀W₀'s gap). DD-PBE0's and HISS's differed from the RPA's by 2 and 4% of it (root mean squares), though their gaps are 19 and 23% wider. None of those was a one-electron level, or that of a hydroxyl's own search. At 16 sites in ten oxides with other cations than In, Ga and Zn, about 50% more starts were added to r²SCAN's search for a hydroxyl at −1. Fourteen kept their energy within 0.05 eV. One came out 0.09 eV higher, and one 0.74 lower, which lowers its level by about a third of r²SCAN's gap. The following tests are of the same methods in amorphous In–Ga–Zn oxides. At 34 sites r²SCAN's search was repeated with twice the effort and another seed. Of their 60 forms, 49 kept their energy within 0.05 eV. Seven came out lower, by up to 0.4 eV (about 30% of r²SCAN's gap), and four higher, by up to 0.75. Forms in five compositions were relaxed again in cells eight times as large, in r²SCAN at the lower cutoff and with no new search. Some bare vacancies then gave their electrons to the band, and fell by 0.4 to 1.5 eV (30% of r²SCAN's gap or more), so the small cell can hold forms that a film wouldn't. They were all three neutral ones whose filled level lay within 0.3 eV of the conduction edge, three of 13 from there to 0.7, and seven of nine at +1 within 0.6, but none of 13 deeper forms. With electrons kept at the defect, 39 levels moved by 0.05 eV (root mean square; 4% of that gap), and 81 formation energies by 0.06, but 20 others, in which more than five atoms move over 0.5 Å, by 0.18 (15%). Those tests were made before the hydroxyl was searched at −1. With about twice the starts its energy stayed within 0.05 eV at 17 of 24 sites, fell at six, by up to 0.3 eV (about 25% of r²SCAN's gap), and rose at one, by 0.4. A site then also starts from the whole cell's other minima, which lowered about one in eight, by a median of 0.3 eV and up to 1.2. Others may be missed by as much. In cells eight times as large, 20 forms with two electrons trapped beside one H were relaxed again too. Five of the nine whose filled level lay over r²SCAN's conduction edge or within 0.3 eV of it gave them to the band, but none of 11 deeper ones. With their electrons kept, their levels moved by 0.05 eV (root mean square; 3% of r²SCAN's gap). With the hydroxyl, 13 r²SCAN levels differed in VASP by 0.02 eV (2% of the gap), and 11 lay on average 0.57 eV over the RPA's, HSE06's 0.36 over, DD-PBE0's 0.04 under and HISS's 0.06 over (19, 12, 1 and 2% of G₀W₀'s gap). The correction for images puts its whole charge at the H, which by a model of two point charges lowers its level by about 0.02 eV.", "lab_check": "Nothing that this method gives for defects in this film has been checked against measurements. Against six measured amorphous oxides with Sn or Mg, HSE06's gaps were on average 31% too narrow, and HISS's and DD-PBE0's 12 and 15% off (root mean squares). What follows is of the same method in oxides of In, Ga and Zn alone. We found no measured thermodynamic level or formation energy of this defect in an amorphous film, so those and their trends with composition are unchecked. r²SCAN and HSE06 make H a shallow donor in crystalline ZnO, In₂O₃ and β-Ga₂O₃, as H or muonium is observed to be, while DD-PBE0 and HISS put its (+1/−1) level 0.3 eV under β-Ga₂O₃'s conduction edge. In dense amorphous InGaZnO₄ each method makes the lowest H⁺ stabler than the lowest H⁻ up to the conduction edge, in all eight cells, and in HSE06 no neutral atom was stable at any of 58 sites, as measured carriers and muons imply. A hydroxyl beside two trapped electrons, which was searched after that check, is stabler than the cell's lowest H⁺ at the edge in one of them in DD-PBE0 and HISS, and in none in r²SCAN or HSE06. With no bar set, H⁻'s filled level there (at the 50 or so sites where it stood out from the valence band) was on average 27% shallower in HSE06 than a measured state that grows with H but may be OH's, and 3 to 6% deeper in HISS and DD-PBE0. Five of hydrogen's harmonic wavenumbers in crystalline ZnO and In₂O₃ were 5.3% from measured ones in r²SCAN (root mean square, with the stretches' anharmonicity taken out), which just misses our bar of 5%. HSE06's gap of amorphous InGaZnO₄ is 21% under measured ones, and DD-PBE0's and HISS's are 8 to 9% over.", "cell": {"atoms": "In56 Si4 O92", "side_Å": 12.57, "film's_density_g/cm³": 6.66}, "site": "cell 3, site 77, an O that was chosen at random, apart from its cell's others", "cell's_gap_eV": {"r²SCAN": 1.12, "HSE06": 2.11, "DD-PBE0": 2.82, "HISS": 3.08, "HSE06, relaxed": 2.18}, "calculated_static_permittivity_in_the_correction": 15.2, "charges": [{"charge": "+1", "starting_structures": "53, of which 12 went to another place or bonding", "hydrogen_is": "a hydroxyl", "hydrogen": [{"nearest_O_Å": 1.003, "next_O_Å": 1.58, "between_those_O_Å": 2.58, "nearest_O's_metals": "In at 2.14 Å (5 O), In at 2.19 Å (6 O), In at 2.46 Å (6 O)", "Bader_charge_e": 0.62}], "from_the_chosen_site_Å": 1.22, "film's_change": {"furthest_move": "O by 0.72 Å", "move_over_0.5_Å": "1 O", "bonds_broken": "2 In–O", "bonds_made": "1 In–O"}, "atoms_within_3.5_Å_xyz": "H 0.00 0.00 0.00; O 0.77 -0.52 -0.38; O -1.18 0.98 0.40; In 2.02 1.09 -1.01; Si -2.29 1.12 -0.73; In -0.46 -0.79 -2.50; In -0.79 0.90 2.41; In 1.49 -1.97 1.10; O 0.04 -1.02 2.56; O 0.41 1.20 -2.48; O -2.32 -0.24 -1.66; O 1.12 1.75 2.17; O 1.24 2.85 -0.24; O -0.30 -3.09 0.72; In -1.80 -2.14 1.96", "H's_wavenumbers_cm⁻¹": [2963, 1152, 1098], "formation_energy_eV": {"r²SCAN": -1.41, "HSE06": -1.37, "DD-PBE0": -1.06, "HISS": -1.08, "HSE06, relaxed": -1.34}, "of_which_the_images'_correction_in_r²SCAN_eV": 0.08, "to_add_for_a_free_energy_eV": {"for its H, against 0.05 bar of H₂": {"100 °C": 0.44}}}, {"charge": "0", "searched_without": "any start from the hydroxyl beside trapped electrons, which with one electron may be a form too, and the lowest", "starting_structures": "2, of which 1 trapped their charge elsewhere in the film and 1 gave electrons to the conduction band", "no_form": "r²SCAN found none here, and the hybrids weren't tried."}, {"charge": "−1", "searched_as": "H⁻ on metal", "starting_structures": "45, of which 5 went to another place or bonding and 18 gave electrons to the conduction band", "hydrogen_is": "H on metal", "hydrogen": [{"nearest_O_Å": 2.66, "its_metals": "In at 1.96 Å (5 O), In at 1.98 Å (5 O), In at 2.23 Å (5 O)", "Bader_charge_e": -0.49}], "from_the_chosen_site_Å": 2.44, "film's_change": {"furthest_move": "O by 2.07 Å", "move_over_0.5_Å": "2 O", "bonds_broken": "4 In–O", "bonds_made": "4 In–O"}, "atoms_within_3.5_Å_xyz": "H 0.00 0.00 0.00; In -0.89 0.79 1.55; In -0.94 -0.51 -1.66; In 2.09 0.39 -0.65; O 1.81 -1.85 -0.62; O 1.05 -0.28 -2.55; O -1.60 2.30 0.30; O -2.57 -0.49 1.22; O 1.50 2.52 0.00; O -0.87 1.57 -2.55; O -1.57 -2.46 -1.15; O 2.95 -0.07 1.19; In 0.19 -3.17 -0.29; O 0.65 1.68 2.64; O -0.41 -2.87 1.65; O -0.64 -0.75 3.28; O -3.07 -0.09 -1.66", "H's_wavenumbers_cm⁻¹": [1280, 916, 662], "formation_energy_eV": {"r²SCAN": 1.46, "HSE06": 1.3, "DD-PBE0": 0.98, "HISS": 0.82, "HSE06, relaxed": 1.27}, "of_which_the_images'_correction_in_r²SCAN_eV": 0.08, "a_lower_form_one_hop_away": {"hop": "from H on metal to a hydroxyl", "barrier_in_r²SCAN_eV": 1.06, "formation_energy_eV": {"r²SCAN": 0.88, "HSE06": 0.66, "DD-PBE0": 0.36, "HISS": 0.38, "HSE06, relaxed": 0.62}}, "to_add_for_a_free_energy_eV": {"for its H, against 0.05 bar of H₂": {"100 °C": 0.29}}}, {"charge": "−1", "searched_as": "a hydroxyl beside two trapped electrons", "starting_structures": "95, of which 72 gave electrons to the conduction band, 9 went to another place or bonding and 4 trapped their charge elsewhere in the film", "hydrogen_is": "a hydroxyl", "hydrogen": [{"nearest_O_Å": 0.996, "next_O_Å": 1.6, "between_those_O_Å": 2.59, "nearest_O's_metals": "In at 2.11 Å (5 O), In at 2.22 Å (5 O), In at 2.58 Å (6 O)", "Bader_charge_e": 0.62}], "trapped_electrons": {"of_the_highest_filled_level": "In with 5 O has 17% (and gains 0.56 e), In with 5 O has 13% (and gains 0.39 e), In with 5 O has 7% (and gains 0.17 e)", "closest_of_those_metals": "In–In at 3.06 Å, against 3.41 in the perfect film"}, "from_the_chosen_site_Å": 1.32, "film's_change": {"furthest_move": "O by 2.07 Å", "move_over_0.5_Å": "2 O", "bonds_broken": "3 In–O", "bonds_made": "4 In–O"}, "atoms_within_3.5_Å_xyz": "H 0.00 0.00 0.00; O 0.77 -0.51 -0.38; O -1.18 1.02 0.38; In 2.03 1.05 -1.04; In -0.72 0.84 2.36; Si -2.31 1.12 -0.74; O 0.09 -1.08 2.47; In -0.53 -0.72 -2.59; O 0.39 1.24 -2.47; In 1.67 -2.13 0.84; O -2.34 -0.23 -1.67; O 1.17 1.74 2.04; O 1.40 2.92 -0.34; O -0.18 -3.21 0.72; In -1.69 -2.18 1.95", "H's_wavenumbers_cm⁻¹": [3085, 1062, 1051], "trapped_electrons'_Kohn–Sham_level_eV": {"r²SCAN": -0.15, "HSE06": -0.63, "DD-PBE0": -1.29, "HISS": -1.13, "HSE06, relaxed": -0.74}, "formation_energy_eV": {"r²SCAN": 0.89, "HSE06": 0.66, "DD-PBE0": 0.36, "HISS": 0.38, "HSE06, relaxed": 0.62}, "of_which_the_images'_correction_in_r²SCAN_eV": 0.01, "to_add_for_a_free_energy_eV": {"for its H, against 0.05 bar of H₂": {"100 °C": 0.44}}, "relaxed_at_+1,_in_r²SCAN_at_the_lower_cutoff": {"over_the_form_given_at_+1_eV": 1.68, "film's_furthest_atom_from_its_first_place_Å": 2.02}}], "level_(+1/−1)_from_the_conduction_edge_eV": {"r²SCAN": 1.15, "HSE06": 1.01, "DD-PBE0": 0.71, "HISS": 0.73, "HSE06, relaxed": 0.98}, "that_level_with_each_form_at_−1_eV": {"searched as H⁻ on metal": {"r²SCAN": 1.44, "HSE06": 1.33, "DD-PBE0": 1.02, "HISS": 0.95, "HSE06, relaxed": 1.3}, "searched as a hydroxyl beside two trapped electrons": {"r²SCAN": 1.15, "HSE06": 1.01, "DD-PBE0": 0.71, "HISS": 0.73, "HSE06, relaxed": 0.98}}, "that_level_with_the_lower_forms_one_hop_away_eV": {"r²SCAN": 1.15, "HSE06": 1.01, "DD-PBE0": 0.71, "HISS": 0.73, "HSE06, relaxed": 0.98}, "stable_charge_at_the_conduction_edge,_before_any_hop": {"r²SCAN": "+1", "HSE06": "+1", "DD-PBE0": "+1", "HISS": "+1", "HSE06, relaxed": "+1"}, "those_methods_agree_on_it": true, "notes": ["In the first form at −1, the film doesn't go back once the defect is undone, but in r²SCAN stays 0.75 eV over where it began.", "In the second form at −1, in r²SCAN, the highest filled level lies over the conduction edge or within 0.3 eV of it, so in a larger cell the band may take its electrons.", "In the second form at −1, the film doesn't go back once the defect is undone, but in r²SCAN stays 0.75 eV over where it began."], "note_on_the_runs": "A run of rough relaxations has up to four, with the time of all and the steps of the longest.", "run_times": ["rough r²SCAN relaxations of a search, in our DFT code, 59 runs (152 to 153 atoms): 63 to 2,342 s each on 4 vCPUs (AMD EPYC, Intel Xeon).", "relaxations with a learned potential, and not DFT, 2 runs (153 atoms): 3 to 8 s each on one shared H100.", "r²SCAN relaxation and single point, in our DFT code, 7 runs (152 to 153 atoms): 141 to 618 s each on 8 vCPUs (AMD EPYC, Intel Xeon).", "single points in HSE06, DD-PBE0, HISS, with the search for lower states, in our DFT code, 4 runs (152 to 153 atoms): 510 to 2,003 s each on 16 vCPUs (AMD EPYC, Intel Xeon).", "HSE06 relaxation and single point, in our DFT code, 4 runs (152 to 153 atoms): 399 to 985 s each on 16 vCPUs (AMD EPYC, Intel Xeon).", "r²SCAN force constants by finite differences, in our DFT code, 3 runs (153 atoms): 277 to 1,104 s each on 8 vCPUs (AMD EPYC, Intel Xeon).", "the molecule H₂ in each method, in our DFT code (2 atoms): 55 s on one H200.", "single points in r²SCAN, HSE06, DD-PBE0, HISS, with the search for lower states, in our DFT code (152 atoms): 110 s on one H100.", "single points in HSE06, with the search for lower states, in our DFT code (152 atoms): 41 s on one H100."]}